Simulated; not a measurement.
{"formula": "Al4Sb3As", "space_group": "P-43m", "property": "a dopant's or impurity's charge states, levels and formation energy", "of": {"defect": "B on As's site"}, "series": ["Guests on As's site in Al4Sb3As (P-43m)", "B on As's site in different crystals"], "results": {"r²SCAN+rVV10": {"method": {"name": "r²SCAN+rVV10 supercell at one k-point, searched from several starting structures in PBEsol, corrected for its size, and set against HSE06's band edges, with the energies of the states that are stable or nearly so from a larger supercell of 96 atoms at four k-points", "program": "VASP 6.6.1 for the supercells and the alignment of the band edges, and our DFT code for the host's permittivities, gap in HSE06 and competing phases, with our own scripts for the search, the relaxations and the size correction", "known_error": "As it's run here, against 16 measured levels of s and p elements on a site (12 in Si or Ge), this method was 0.09 eV off on average, or 7% of the gap (34% at worst), where guessing mid-gap is 31% off. That passed our mark. It gave no value for 2 more. The tests of the method as it's run here weren't blind: the calculation, and our rules for which values count, were refined after results on those cases had been seen, though nothing was fitted to them. Formation energies were checked only for 8 interstitial 3d metals in Si, and were 0.43 eV (16%) from measured ones on average, and mostly too low.", "formation_energies": "They are VASP's, all raised by 0.04 eV, which is our DFT code's difference from it on single points at a charge of −2, each with its own elements. That is because VASP's PAW files here are lighter."}, "values": {"host_band_gap_in_HSE06_eV": 1.42, "stable_charges": [0, -1, -2], "transition_levels": [{"charges": "0/-1", "above_valence_band_eV": 0.32, "below_conduction_band_eV": 1.1}, {"charges": "-1/-2", "above_valence_band_eV": 0.39, "below_conduction_band_eV": 1.03}], "formation_energy_with_fermi_level_at_valence_band_top_eV": {"0": 2.67, "-1": 2.99, "-2": 3.39}, "formation_energy_with_fermi_level_in_mid_gap_eV": 1.96, "growth_for_these_energies": {"favours_the_defect": "most", "chemical_potentials_from_elements_at_0_K_eV": {"B": -0.1, "As": -1.22}, "in_equilibrium_with": ["the phases into which the crystal would decompose, in its place", "elemental Al", "solid Al₂₃B₅₀ from the Materials Project", "solid AlAs from the Materials Project"]}, "unpaired_electrons": {"0": 2, "-1": 1, "-2": 0}}, "bader_charges": {"method": "Bader's partition of r²SCAN+rVV10's density in our DFT code, on VASP's structures and spins, in units of e. They are usually much smaller than formal charges.", "by_the_cell's_charge": {"0": {"guest": -2.78, "atom_that_it_replaces": -2.03, "nearest_neighbours": [{"element": "Al", "count": 4, "mean_charge": 1.86, "in_the_perfect_crystal": 1.91}]}, "−1": {"guest": -2.85, "atom_that_it_replaces": -2.03, "nearest_neighbours": [{"element": "Al", "count": 4, "mean_charge": 1.87, "in_the_perfect_crystal": 1.91}]}, "−2": {"guest": -2.9, "atom_that_it_replaces": -2.03, "nearest_neighbours": [{"element": "Al", "count": 4, "mean_charge": 1.87, "in_the_perfect_crystal": 1.91}]}}}, "second_code": {"method": "Our DFT code repeated the stable states in r²SCAN+rVV10 as single points on VASP's structures and spins, with its own PAW files and its own energies of the elements. It then searched each for a lower electronic state, with the spin free and the atoms held. The structures, the band edges, any change in a larger supercell and any hydrogen-like estimate are taken from the first calculation, so those aren't checked.", "levels_above_valence_band": {"(0/−1)": {"VASP_eV": 0.32, "dft_eV": 0.32, "difference_as_percent_of_the_gap": -0.3}, "(−1/−2)": {"VASP_eV": 0.39, "dft_eV": 0.39, "difference_as_percent_of_the_gap": -0.5}}, "formation_energy_from_the_elements_in_mid_gap": {"VASP_eV": 3.04, "dft_eV": 3.08, "difference_as_percent": 1.3}, "search_by_charge": {"0": "It found no state more than 0.05 eV lower.", "−1": "It found no state more than 0.05 eV lower.", "−2": "It found no state more than 0.05 eV lower."}}}, "HSE06": {"method": {"name": "HSE06 supercell at one k-point, with the atoms relaxed from where r²SCAN+rVV10 left them after a search in PBEsol, and corrected for its size, with r²SCAN+rVV10's changes of energy in a larger supercell of 96 atoms at four k-points", "program": "Our DFT code, after the semilocal runs in VASP 6.6.1, with our own scripts for the search, the relaxations and the size correction", "known_error": "As it's run here, against 18 measured levels of s and p elements on a site (13 in Si or Ge), this method was 0.08 eV off on average, or 9% of the gap (36% at worst), and mostly too high, where guessing mid-gap is 32% off. That passed our mark. The tests of the method as it's run here weren't blind: the calculation, and our rules for which values count, were refined after results on those cases had been seen, though nothing was fitted to them."}, "values": {"host_band_gap_eV": 1.42, "stable_charges": [0, -1, -2], "transition_levels": [{"charges": "0/-1", "above_valence_band_eV": 0.17, "below_conduction_band_eV": 1.25, "doubt": "Its hole may be widely spread, which in so small a cell makes it too deep"}, {"charges": "-1/-2", "above_valence_band_eV": 0.46, "below_conduction_band_eV": 0.97, "doubt": "Its hole may be widely spread, which in so small a cell makes it too deep"}]}}, "DD-RSH-CAM": {"method": {"name": "DD-RSH-CAM supercell at one k-point, with the atoms relaxed from where r²SCAN+rVV10 left them after a search in PBEsol, and corrected for its size, with r²SCAN+rVV10's changes of energy in a larger supercell of 96 atoms at four k-points", "program": "Our DFT code, after the semilocal runs in VASP 6.6.1, with our own scripts for the search, the relaxations and the size correction", "known_error": "As it's run here, against 16 measured levels of s and p elements on a site (13 in Si or Ge), this method was 0.10 eV off on average, or 10% of the gap (42% at worst), and mostly too high, where guessing mid-gap is 31% off. That passed our mark. It gave no value for 2 more. The tests of the method as it's run here weren't blind: the calculation, and our rules for which values count, were refined after results on those cases had been seen, though nothing was fitted to them."}, "values": {"host_band_gap_eV": 1.47, "stable_charges": [0, -1, -2], "transition_levels": [{"charges": "0/-1", "above_valence_band_eV": 0.24, "below_conduction_band_eV": 1.23, "doubt": "Its hole may be widely spread, which in so small a cell makes it too deep"}, {"charges": "-1/-2", "above_valence_band_eV": 0.53, "below_conduction_band_eV": 0.94, "doubt": "Its hole may be widely spread, which in so small a cell makes it too deep"}]}}}, "agreement": "The functionals r²SCAN+rVV10, HSE06 and DD-RSH-CAM agree that this defect can turn negative (an acceptor level), and that it is stable at a charge of 0, −1 and −2. A level counts here however deep it is, and needn't dope the crystal. Of the levels that can be compared, (0/−1) differs most: r²SCAN+rVV10, HSE06 and DD-RSH-CAM put it 23%, 12% and 16% of the way up their gaps, and differ by 11% of the gap. These results aren't independent: the hybrids start from r²SCAN+rVV10's structures and spins, or from each other's, and try no other charge, and r²SCAN+rVV10 takes HSE06's band edges.", "formation_energy_from_the_elements_in_mid_gap": {"about": "The guest comes from its element at 0 K, and any atom that it replaces returns to its own, so no compound limits their chemical potentials. The Fermi level is in the middle of HSE06's gap, and each method has its own lowest charge there. The elements have r²SCAN's structures and magnetic orders in each method, but for weak moments and moves worth under 0.05 eV, and any change that r²SCAN found in a larger supercell is added in each. Unless it's noted otherwise, the r²SCAN and rev-vdW-DF2 values are VASP's, shifted by our DFT code's difference from it on single points in r²SCAN. The HSE06 value comes from the same code and supercells as its levels, with no dispersion forces. The rev-vdW-DF2 value comes from single points in VASP on r²SCAN's structures and spins, at each charge within 0.5 eV of the lowest in r²SCAN. HSE06's and rev-vdW-DF2's formation energies haven't been checked against measurements.", "r²SCAN+rVV10": {"program": "VASP, shifted towards our DFT code", "charge": -2, "energy_eV": 3.08}, "HSE06": {"program": "our DFT code", "charge": -2, "energy_eV": 3.04, "by_charge_with_fermi_level_at_valence_band_top_eV": {"0": 3.83, "−1": 4.0, "−2": 4.46}}, "rev-vdW-DF2": {"program": "VASP, shifted towards our DFT code", "charge": -2, "energy_eV": 2.57}, "agreement": {"on_the_sign": "they agree", "spread_eV": 0.51, "spread_as_percent_of_the_mean_size": 18}}, "explaining_quantities": {"about": "These are for the first supercell, and the charges that came out stable, except those whose energy is only an estimate. Each functional relaxes from the last one's structure, and stops once it's predicted to gain under 8 meV more (16 in r²SCAN, after its first step), so distances may be a few hundredths of an Å off its own minimum, or still the last one's. One k-point can split bonds that should be equal, by as much as 6% for a soft centre in a narrow gap, and so a splitting of that size doesn't show a real distortion. A guest's move off its site may be false too. Orbitals are Kohn–Sham ones at the supercell's one k-point, which misses the band edges, and count from that functional's own valence-band top with no correction for the cell's charge, so they aren't transition levels. The nearest atoms needn't all be bonded.", "host_band_edges_on_r²SCAN+rVV10's_structure_with_the_mean_potentials_aligned": {"r²SCAN+rVV10": {"valence_band_top_eV": 0.0, "conduction_band_bottom_eV": 1.13}, "HSE06": {"valence_band_top_eV": -0.26, "conduction_band_bottom_eV": 1.17}}, "host_static_permittivity_in_r²SCAN_principal_values": [11.3, 11.3, 11.3], "r²SCAN+rVV10": {"moments_and_shares": "within VASP's atomic spheres", "nearest_atoms_of_the_replaced_atom_Å": {"Al": [2.51, 2.51, 2.51, 2.51]}, "by_charge": {"0": {"nearest_atoms_Å": {"Al": [2.1, 2.11, 2.12, 2.12]}, "guest_off_its_site_Å": 0.02, "largest_move_of_a_host_atom_Å": 0.41, "the_cell's_moment_μB": 2, "moment_on_the_guest_μB": 0.1, "highest_filled_orbital": {"eV": -0.32, "percent_on_the_guest": 4}, "lowest_empty_orbital": {"eV": -0.24, "percent_on_the_guest": 10}}, "-1": {"no_atom_moved_in_this_functional": true, "nearest_atoms_Å": {"Al": [2.1, 2.1, 2.11, 2.11]}, "guest_off_its_site_Å": 0.0, "largest_move_of_a_host_atom_Å": 0.4, "the_cell's_moment_μB": 1, "moment_on_the_guest_μB": 0.04, "highest_filled_orbital": {"eV": -0.27, "percent_on_the_guest": 5}, "lowest_empty_orbital": {"eV": -0.15, "percent_on_the_guest": 6}}, "-2": {"no_atom_moved_in_this_functional": true, "nearest_atoms_Å": {"Al": [2.11, 2.11, 2.11, 2.11]}, "guest_off_its_site_Å": 0.01, "largest_move_of_a_host_atom_Å": 0.4, "the_cell's_moment_μB": 0, "highest_filled_orbital": {"eV": -0.22, "percent_on_the_guest": 6}, "lowest_empty_orbital": {"eV": 1.72, "percent_on_the_guest": 0}}}}, "HSE06": {"moments_and_shares": "Hirshfeld's and Voronoi's, in our DFT code", "nearest_atoms_of_the_replaced_atom_Å": {"Al": [2.51, 2.51, 2.51, 2.51]}, "by_charge": {"0": {"nearest_atoms_Å": {"Al": [2.11, 2.14, 2.14, 2.15]}, "guest_off_its_site_Å": 0.06, "largest_move_of_a_host_atom_Å": 0.42, "the_cell's_moment_μB": 2, "moment_on_the_guest_μB": 0.23, "highest_filled_orbital": {"eV": -0.37, "percent_on_the_guest": 1}, "lowest_empty_orbital": {"eV": -0.05, "percent_on_the_guest": 4}}, "-1": {"nearest_atoms_Å": {"Al": [2.11, 2.11, 2.12, 2.12]}, "guest_off_its_site_Å": 0.0, "largest_move_of_a_host_atom_Å": 0.4, "the_cell's_moment_μB": 1, "moment_on_the_guest_μB": 0.08, "highest_filled_orbital": {"eV": -0.3, "percent_on_the_guest": 4}, "lowest_empty_orbital": {"eV": 0.0, "percent_on_the_guest": 7}}, "-2": {"nearest_atoms_Å": {"Al": [2.11, 2.11, 2.11, 2.12]}, "guest_off_its_site_Å": 0.01, "largest_move_of_a_host_atom_Å": 0.4, "the_cell's_moment_μB": 0, "highest_filled_orbital": {"eV": -0.25, "percent_on_the_guest": 6}, "lowest_empty_orbital": {"eV": 2.05, "percent_on_the_guest": 1}}}}, "DD-RSH-CAM": {"moments_and_shares": "Hirshfeld's and Voronoi's, in our DFT code", "nearest_atoms_of_the_replaced_atom_Å": {"Al": [2.51, 2.51, 2.51, 2.51]}, "by_charge": {"0": {"nearest_atoms_Å": {"Al": [2.12, 2.14, 2.14, 2.15]}, "guest_off_its_site_Å": 0.06, "largest_move_of_a_host_atom_Å": 0.42, "the_cell's_moment_μB": 2, "moment_on_the_guest_μB": 0.21, "highest_filled_orbital": {"eV": -0.36, "percent_on_the_guest": 1}, "lowest_empty_orbital": {"eV": 0.11, "percent_on_the_guest": 4}}, "-1": {"nearest_atoms_Å": {"Al": [2.11, 2.11, 2.12, 2.12]}, "guest_off_its_site_Å": 0.0, "largest_move_of_a_host_atom_Å": 0.4, "the_cell's_moment_μB": 1, "moment_on_the_guest_μB": 0.07, "highest_filled_orbital": {"eV": -0.3, "percent_on_the_guest": 4}, "lowest_empty_orbital": {"eV": 0.15, "percent_on_the_guest": 6}}, "-2": {"no_atom_moved_in_this_functional": true, "nearest_atoms_Å": {"Al": [2.11, 2.11, 2.11, 2.11]}, "guest_off_its_site_Å": 0.01, "largest_move_of_a_host_atom_Å": 0.4, "the_cell's_moment_μB": 0, "highest_filled_orbital": {"eV": -0.25, "percent_on_the_guest": 5}, "lowest_empty_orbital": {"eV": 2.1, "percent_on_the_guest": 1}}}}}, "structure": {"host": {"relaxed_in": "r²SCAN+rVV10", "relaxed_by": "our DFT code", "cell": {"a": 6.035}, "sites": [["Al", "4e", 0.2401, 0.2401, 0.2401], ["Sb", "3c", 0, 0.5, 0.5], ["As", "1a", 0, 0, 0]], "starting_structure": "an ordered model of a disordered alloy, made by putting other elements into a structure from the Materials Project or the Crystallography Open Database and relaxing it with the learned potential PET-OMat"}, "defect_in_r²SCAN+rVV10": {"supercell_vectors_Å": [[-6.035, -6.035, 6.035], [-6.035, 6.035, 6.035], [-6.035, 0.0, -12.07]], "the_16_nearest_atoms_from_the_guest_by_charge_Å": {"0": [["Al", 1.23, -1.19, -1.23], ["Al", -1.22, -1.17, 1.26], ["Al", -1.22, 1.24, -1.2], ["Al", 1.2, 1.24, 1.23], ["Sb", -2.95, -2.95, 0.07], ["Sb", -0.03, 2.96, -2.95], ["Sb", 2.94, -2.97, -0.04], ["Sb", 0.02, 2.95, 2.97], ["Sb", 0.04, -2.97, -2.95], ["Sb", -2.97, 0.05, -2.95], ["Sb", 2.97, 0.05, 2.96], ["Sb", -2.98, 2.95, -0.02], ["Sb", -0.05, -2.95, 2.98], ["Sb", 2.98, 2.96, 0.04], ["Sb", 2.97, -0.04, -2.97], ["Sb", -2.98, -0.05, 3.0]], "-1": [["Al", 1.22, -1.21, -1.22], ["Al", -1.21, -1.21, 1.22], ["Al", -1.2, 1.24, -1.21], ["Al", 1.2, 1.24, 1.21], ["Sb", 2.95, 0.04, 2.95], ["Sb", -2.95, 0.04, -2.95], ["Sb", 0.03, 2.96, 2.95], ["Sb", 2.96, 2.95, 0.05], ["Sb", -2.96, 2.95, -0.05], ["Sb", -0.03, 2.96, -2.95], ["Sb", -2.95, -0.07, 2.97], ["Sb", 2.95, -0.07, -2.97], ["Sb", -2.95, -2.99, 0.06], ["Sb", 2.95, -2.99, -0.06], ["Sb", -0.06, -2.98, 2.96], ["Sb", 0.06, -2.99, -2.96]], "-2": [["Al", 1.21, 1.22, 1.22], ["Al", -1.21, -1.22, 1.21], ["Al", -1.21, 1.22, -1.22], ["Al", 1.21, -1.22, -1.21], ["Sb", 2.95, 0.04, 2.95], ["Sb", -2.95, 2.96, -0.05], ["Sb", 2.95, 2.96, 0.05], ["Sb", -2.95, 0.04, -2.96], ["Sb", 0.03, 2.96, 2.95], ["Sb", -0.03, 2.96, -2.96], ["Sb", -2.96, -0.07, 2.96], ["Sb", 2.96, -0.07, -2.97], ["Sb", 2.95, -2.98, -0.06], ["Sb", -0.06, -2.97, 2.96], ["Sb", -2.96, -2.98, 0.05], ["Sb", 0.06, -2.97, -2.96]]}}}, "notes": {"on all the methods": ["Charges from +4 to −2 were calculated, in a supercell of 48 atoms whose images lie 10.5 Å apart. There, at one mean-value k-point, away from Γ, VASP relaxed 50 defect structures with PBEsol, and then, with r²SCAN+rVV10, the best at each charge that the defect held. A relaxation stops, often at its first step in the second functional, once it is predicted to gain under 4 meV more in the first or 8 meV in the second (16 after its first step), and that gain is counted. One that runs out of steps may have up to 50 meV left. The size correction (after Kumagai and Oba) uses a static permittivity of 11.3. Of the structures in PBEsol, 24 began from random distortions, at charges of +1, 0, −1 and −2. Where PBEsol left other forms near the best there, the lowest few were relaxed in r²SCAN+rVV10 too. That stage found no clearly lower state that is counted.", "At a charge of +4 and 0 at least one starting structure didn't settle, or moved atoms too far out for this cell, and is left out.", "At a charge of 0 the larger supercell changed the energy by far more than is usual, so the two cells may have relaxed to different structures, and the energies and levels there are less sure.", "Only the nearest neighbours are listed, so longer bonds may be left out.", "Every value leaves out spin–orbit coupling, which in r²SCAN+rVV10 narrows the host's gap by 0.18 eV (16%).", "The host was relaxed with its symmetry kept. On a coarser k-mesh that both codes took, VASP's gap with the supercell's PAW files differs from our DFT code's in HSE06 by +0.018 eV (+1.3%), and in DD-RSH-CAM by +0.088 eV (+6.0%). The conduction-band bottom is set by our DFT code's gap, so depths below it from VASP's cells would change by as much against VASP's own.", "DD-RSH-CAM's share of exact exchange comes from the electronic permittivity in r²SCAN, and wasn't made self-consistent. Fitted to the screening in the random-phase approximation on r²SCAN's bands, its inverse range is 1.16 Å⁻¹.", "The search can still miss a lower structure. In 91 settled defects of a random sample, twelve further random starting structures at each charge that they held lowered the least energy at some Fermi level by over 0.1 eV in 11, in r²SCAN's first supercell. The median of those falls was 0.4 eV (17% of the gap), and the largest 1.9 eV. Counting unstable charges too, 27 of 424 states fell by over 0.1 eV. This record's values include no such further random structures.", "To scale any error here, 0.1 eV is 7% of this crystal's gap in HSE06. The tests and other runs of ours that the methods' notes cite mostly used earlier builds of the programs."], "on r²SCAN+rVV10": ["Aligned by the mean electrostatic potential, HSE06's valence-band top lies 0.26 eV below r²SCAN+rVV10's, and its conduction-band bottom 0.04 eV above r²SCAN+rVV10's, whose gap is 1.13 eV with the supercell's settings. Unless it is said below, a deep level stays put while those edges move, so its depth changes by that edge's shift.", "With r²SCAN+rVV10, VASP also relaxed the states that are stable or nearly so in a larger supercell, of 96 atoms whose images lie 14.8 Å apart, and corrected them likewise. That changed their energies by −0.56 eV at 0, −0.34 eV at −1 and −0.03 eV at −2. In that cell they and the perfect crystal were last relaxed with four k-points in place of one, which by itself changed their energies by up to 0.03 eV, except that a state with a trapped or a widely spread carrier kept one, and takes that change from a state without it. The results include those changes, while the structures and the relaxation that follows a capture are the first cell's. Any other charge takes the change of the nearest one that was repeated. Counting from the valence-band top, the first cell alone gave (0/−2) at 0.10 eV. A still larger cell might move (0/−1) and (−1/−2) by up to as much again, either way.", "At a charge of 0 and −1 the hole has a wide orbital made of the band's own states, so that hole's energy is counted from the valence-band top, and moves with it from r²SCAN to HSE06.", "At a charge of −2, it has 4 Al at 2.11 Å, where As had 4 Al at 2.51 Å. At a charge of −1, with one unpaired electron, it has 4 Al at 2.11 Å, where As had 4 Al at 2.51 Å. At a charge of 0, with two unpaired electrons, it has 4 Al at 2.11 Å, where As had 4 Al at 2.51 Å.", "These energies put the crystal 26 meV per atom above its competing phases of other formulas, which is within the functional's error, so it is taken as level with them, which narrows the chemical potentials' range or fixes them.", "The following capture's numbers are only for information, and aren't settled, since a carrier has a wide orbital, which so small a cell confines. At a charge of −1 the defect can capture an electron from the conduction-band bottom, which frees 1.03 eV. The atoms then move, by 0.5 amu^½ Å in mass-weighted distance, and give 0.05 eV to phonons, so the emission peaks at 0.98 eV. Of that relaxation, 0.02 eV is the correction for the cell's size, mostly for the ions' polarisation beyond it. The motion and its forces are only those within the cell. They relax too little within the cell for the phonons' energy to be told from noise, but by a classical estimate the band is 0.12 eV wide at half its height at 300 K. As it came, that energy is 37 meV, for a Huang–Rhys factor of 1.3, which is only for information. The two states' parabolas cross 4.9 eV up, which is the classical barrier to capture without light. Any error in HSE06's gap passes into these energies.", "These numbers aren't settled, and are only for information. With the Fermi level at the valence-band top, the formation energy came out at 3.95 eV at a charge of +2.", "With the Fermi level at the valence-band top, the formation energy is 4.49 eV at a charge of +3 and 3.06 eV at +1. By these runs those charges are never stable, and in a larger cell the defect may not keep them.", "The charge −1 is stable by only 0.03 eV, which is within this method's error, so it may not be stable at all.", "The chemical potentials rest on energies at 0 K in r²SCAN+rVV10, by our DFT code, of the elements, the host and any competing phases, each relaxed within its symmetry and searched for lower magnetic states in small cells. Those phases were picked from lists of known and predicted crystals by earlier calculations and learned potentials' estimates, so one may have been missed. Unmeasured cells that seem to be only the host with a little of the guest weren't counted.", "The potentials depend on a compound of which our lists have no measured structure. If it isn't really so stable, the defect would usually cost less."], "on HSE06": ["Our DFT code then relaxed the perfect cell and seven of the defect's structures in HSE06, on the same lattice but without dispersion forces. The perfect cell's atoms moved by up to 0.01 Å, which gained 0.00 eV, and the defect's structures were given the same moves beforehand. The valence-band top and the gap of 1.42 eV are HSE06's by our DFT code for the crystal's own cell, whose atoms were relaxed likewise, but on a k-mesh and with its symmetry kept. That hardly changed the gap.", "A carrier is widely spread in the hybrid. In so small a cell such a hole's exchange with itself and the size correction tend to make its level too deep, and it may really be shallow.", "At each structure's end our DFT code searched for a lower electronic state, with the net spin free. The atoms were held in that search, so it can miss a state that is lower only once they have moved. At a charge of +3 the state that counts is that search's, with three unpaired electrons, and lies 0.05 eV below the state with one unpaired electron from which the search began, which is part of its gain on relaxing. At a charge of +2 the state that counts is that search's, with two unpaired electrons, and lies 0.08 eV below the state with no net spin from which the search began, which is part of its gain on relaxing.", "With r²SCAN+rVV10, VASP also relaxed the states that are stable or nearly so in a larger supercell, of 96 atoms whose images lie 14.8 Å apart, and corrected them likewise. That changed their energies by −0.56 eV at 0, −0.34 eV at −1 and −0.03 eV at −2. In that cell they and the perfect crystal were last relaxed with four k-points in place of one, which by itself changed their energies by up to 0.03 eV, except that a state with a trapped or a widely spread carrier kept one, and takes that change from a state without it. HSE06 wasn't run in that cell, and its energies at those charges are given the same changes. A still larger cell might move a level by up to as much again, either way. Any other charge takes the change of the nearest one that was repeated.", "As the Fermi level rises through the gap, the defect's charge goes from 0 to −1, then −2. (0/−1) lies 0.17 eV above the valence-band top and 1.25 eV below the conduction-band bottom. (−1/−2) lies 0.46 eV above the valence-band top and 0.97 eV below the conduction-band bottom. No positive state was found to be stable in the gap (though the crossing (+1/0) lies only 0.32 eV inside the valence band).", "Counting from the valence-band top, the study from r²SCAN+rVV10's energies, in the same gap, has (0/−1) at 0.32 eV; (−1/−2) at 0.39 eV.", "At a charge of −2, it has 4 Al at 2.11 Å, where As had 4 Al at 2.52 Å. At a charge of −1, with one unpaired electron and 45% of the atoms' spin on one B and seven Sb, it has 4 Al at 2.12 Å, where As had 4 Al at 2.52 Å. At a charge of 0, with two unpaired electrons and 34% of the atoms' spin on one B and four Sb, it has 4 Al at 2.11 to 2.15 Å, where As had 4 Al at 2.52 Å.", "The defect's own relaxation in HSE06 gained 0.06 eV at +3, 0.09 eV at +2, 0.01 eV at +1, 0.03 eV at 0, 0.01 eV at −1 and 0.00 eV at −2. At a charge of 0 and −1 a carrier has a wide orbital, which in so small a cell gains up to 0.10 eV too much by exchange with itself, so it may be bound that much less.", "The following capture's numbers are only for information, and aren't settled, since a carrier has a wide orbital, which so small a cell confines. At a charge of −1 the defect can capture an electron from the conduction-band bottom, which frees 0.97 eV. The atoms then move, by 0.6 amu^½ Å in mass-weighted distance, and give 0.05 eV to phonons, so the emission peaks at 0.92 eV. Of that relaxation, 0.02 eV is the correction for the cell's size, mostly for the ions' polarisation beyond it. The motion and its forces are only those within the cell. They relax too little within the cell for the phonons' energy to be told from noise, but by a classical estimate the band is 0.12 eV wide at half its height at 300 K. As it came, that energy is 38 meV, for a Huang–Rhys factor of 1.3, which is only for information. The two states' parabolas cross 4.3 eV up, which is the classical barrier to capture without light. Any error in HSE06's gap passes into these energies."], "on DD-RSH-CAM": ["Our DFT code then relaxed the perfect cell and seven of the defect's structures in DD-RSH-CAM, on the same lattice but without dispersion forces. The perfect cell's atoms moved by up to 0.01 Å, which gained 0.00 eV, and the defect's structures were given the same moves beforehand. The valence-band top and the gap of 1.47 eV are DD-RSH-CAM's by our DFT code for the crystal's own cell, whose atoms were relaxed likewise, but on a k-mesh and with its symmetry kept. That hardly changed the gap. DD-RSH-CAM's share of exact exchange falls from 100% at short range to 10% at long range, which is the inverse of the crystal's electronic permittivity, and is half way between at 0.4 Å.", "A carrier is widely spread in the hybrid. In so small a cell such a hole's exchange with itself and the size correction tend to make its level too deep, and it may really be shallow.", "At each structure's end our DFT code searched for a lower electronic state, with the net spin free. The atoms were held in that search, so it can miss a state that is lower only once they have moved. At a charge of +3 the state that counts is that search's, with three unpaired electrons, and lies 0.04 eV below the state with one unpaired electron from which the search began, which is part of its gain on relaxing. At a charge of +2 the state that counts is that search's, with opposed moments and no net spin, and lies 0.04 eV below the state with no net spin from which the search began, which is part of its gain on relaxing. At a charge of +1 that search, which begins afresh, ended 0.05 eV higher, so it says little of the state that counts.", "With r²SCAN+rVV10, VASP also relaxed the states that are stable or nearly so in a larger supercell, of 96 atoms whose images lie 14.8 Å apart, and corrected them likewise. That changed their energies by −0.56 eV at 0, −0.34 eV at −1 and −0.03 eV at −2. In that cell they and the perfect crystal were last relaxed with four k-points in place of one, which by itself changed their energies by up to 0.03 eV, except that a state with a trapped or a widely spread carrier kept one, and takes that change from a state without it. DD-RSH-CAM wasn't run in that cell, and its energies at those charges are given the same changes. A still larger cell might move a level by up to as much again, either way. Any other charge takes the change of the nearest one that was repeated.", "As the Fermi level rises through the gap, the defect's charge goes from 0 to −1, then −2. (0/−1) lies 0.24 eV above the valence-band top and 1.23 eV below the conduction-band bottom. (−1/−2) lies 0.53 eV above the valence-band top and 0.94 eV below the conduction-band bottom. No positive state was found to be stable in the gap (though the crossing (+1/0) lies only 0.25 eV inside the valence band).", "Counting from the valence-band top, the study from r²SCAN+rVV10's energies, in HSE06's gap of 1.4 eV, has (0/−1) at 0.32 eV; (−1/−2) at 0.39 eV. That puts (0/−1) 1.10 eV and (−1/−2) 1.03 eV below HSE06's conduction-band bottom.", "At a charge of −2, it has 4 Al at 2.11 Å, where As had 4 Al at 2.51 Å. At a charge of −1, with one unpaired electron, it has 4 Al at 2.12 Å, where As had 4 Al at 2.51 Å. At a charge of 0, with two unpaired electrons and 42% of the atoms' spin on one B and six Sb, it has 4 Al at 2.12 to 2.15 Å, where As had 4 Al at 2.51 Å.", "The defect's own relaxation in DD-RSH-CAM gained 0.06 eV at +3, 0.05 eV at +2, 0.01 eV at +1, 0.03 eV at 0, 0.01 eV at −1 and 0.00 eV at −2. At a charge of 0 and −1 a carrier has a wide orbital, which in so small a cell gains up to 0.17 eV too much by exchange with itself, so it may be bound that much less.", "The following capture's numbers are only for information, and aren't settled, since a carrier has a wide orbital, which so small a cell confines. At a charge of −1 the defect can capture an electron from the conduction-band bottom, which frees 0.94 eV. The atoms then move, by 0.7 amu^½ Å in mass-weighted distance, and give 0.05 eV to phonons, so the emission peaks at 0.89 eV. Of that relaxation, 0.02 eV is the correction for the cell's size, mostly for the ions' polarisation beyond it. The motion and its forces are only those within the cell. They relax too little within the cell for the phonons' energy to be told from noise, but by a classical estimate the band is 0.12 eV wide at half its height at 300 K. As it came, that energy is 39 meV, for a Huang–Rhys factor of 1.3, which is only for information. The two states' parabolas cross 4.1 eV up, which is the classical barrier to capture without light. Any error in DD-RSH-CAM's gap passes into these energies."]}, "run_times": ["HSE06 single point, with a search for lower states, in our DFT code, 2 runs (48 atoms): 65 to 119 s each on 8 vCPUs (AMD EPYC, Intel Xeon).", "HSE06 relaxation, with a search for lower states, in our DFT code, 8 runs (48 atoms): 61 to 2,054 s each on 8 vCPUs (AMD EPYC, Intel Xeon).", "HSE06 band edges of the host in our DFT code (8 atoms): 7 s on 16 vCPUs (AMD EPYC).", "HSE06 relaxation of the host's own cell in our DFT code (8 atoms): 12 s on 8 vCPUs (Intel Xeon).", "HSE06 band edges of the host in our DFT code (8 atoms): 7 s on 8 vCPUs (AMD EPYC).", "DD-RSH-CAM single point, with a search for lower states, in our DFT code, 2 runs (48 atoms): 115 to 140 s each on 8 vCPUs (AMD EPYC, Intel Xeon).", "DD-RSH-CAM relaxation, with a search for lower states, in our DFT code, 8 runs (48 atoms): 226 to 2,423 s each on 8 vCPUs (AMD EPYC, Intel Xeon).", "DD-RSH-CAM band edges of the host in our DFT code (8 atoms): 8 s on 16 vCPUs (AMD EPYC).", "DD-RSH-CAM relaxation of the host's own cell in our DFT code (8 atoms): 22 s on 8 vCPUs (Intel Xeon).", "DD-RSH-CAM band edges of the host in our DFT code (8 atoms): 44 s on 8 vCPUs (Intel Xeon).", "HSE06 single point of a reference in our DFT code, 2 runs (2 to 12 atoms): 18 to 28 s each on 8 vCPUs (AMD EPYC).", "r²SCAN+rVV10 single point, with a search for lower states, in our DFT code, 4 runs (48 atoms): 36 to 130 s each on 8 vCPUs (AMD EPYC, Intel Xeon).", "r²SCAN+rVV10 single point of a reference in our DFT code, 2 runs (2 to 12 atoms): 4 to 8 s each on 8 vCPUs (AMD EPYC, Intel Xeon)."]}